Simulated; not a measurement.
{"formula": "BaCu3V2O8(OH)2", "space_group": "C2/m", "property": "refractive index and optical absorption", "method": {"name": "r²SCAN by independent particles, moved to HSE06's gap, without excitons, local fields, phonons or spin–orbit coupling", "program": "dft", "known_error": "We have no test on magnets, and in our tests on 54 other crystals with direct gaps over 1.2 eV, it missed the refractive index measured below the gap by 3% on average."}, "notes": ["The onsets share the error of HSE06's gap. In our tests on nine magnetic oxides of copper, HSE06's gap was always wider than the measured one, by 1.4 eV on average.", "The remaining notes are on the crystal's structure and ground state.", "r²SCAN can choose the wrong magnetic order, or give one to a crystal that really has none."], "caution": "Some of these results are doubtful; see the notes after them.", "structure": {"cell": {"a": 10.162, "b": 5.954, "c": 7.878, "beta": 118.54}, "sites": [["Ba", "2a", 0, 0, 0], ["Cu", "2c", 0, 0, 0.5], ["Cu", "4f", 0.25, 0.25, 0.5], ["V", "4i", 0.4212, 0, 0.2308], ["O", "4i", 0.2108, 0, 0.623], ["O", "4i", 0.2845, 0, 0.2949], ["O", "4i", 0.3402, 0, 0.9891], ["O", "8j", 0.0299, 0.255, 0.3184], ["H", "4i", 0.2631, 0, 0.7695]], "relaxed_in": "r²SCAN", "starting_structure": "a measured one from the Crystallography Open Database"}, "values": {"refractive_index_at_long_wavelengths": 1.99, "electronic_permittivity": 3.96, "refractive_index_at_589_nm": 2.04, "refractive_index_at_589_nm_by_polarisation": {"along b": 2.01, "at 16° from c": 2.03, "at 12° from a": 2.08}, "birefringence_at_long_wavelengths": 0.068, "birefringence_at_589_nm": 0.072, "abbe_number": 26, "onset_of_direct_absorption_at_1_per_μm_eV": 3.63, "onset_above_band_gap_eV": 0.15, "onset_of_direct_absorption_at_10_per_μm_eV": 4.23, "direct_absorption_at_589_nm_per_μm": 0, "efficiency_of_an_ideal_solar_cell_0.5_μm_thick_by_direct_absorption_percent": 0.5}, "measured": ["Measured on Cu3Ba(VO4)2(OH)2 (vesignieite): refractive index 2.08 (single crystal, at 589 nm, greatest principal value).", "Measured on BaCu3(VO4)2(OH)2 (vesignieite, C2/c): refractive index 2.133 (at 589 nm, greatest principal value).", "Measured on BaCu3(VO4)2(OH)2 (vésigniéite): refractive index 2.04 (at 589 nm, middle principal value)."], "ground_state": {"method": "r²SCAN", "program": "dft", "energy_above_hull_meV_per_atom": 0, "magnetic_order": "antiferromagnetic"}, "notes_on_the_results": {"notes": ["Every transition is moved up by 2.49 eV, which makes the least direct gap 3.60 eV, as in HSE06. The band gap in HSE06 is 3.48 eV, and without phonons nothing is absorbed between the two.", "The transition across r²SCAN's least direct gap is forbidden or nearly so: its Kane energy 2|p|²/m is under 0.01 eV. No transition at that point up to 3.0 eV higher has a mean Kane energy of 1 eV.", "Some polarisation reaches 1 per μm at 3.60 eV, and at 4.40 eV all of them do, a spread of 0.79 eV. The first polarisation lies at 4° from a and the last perpendicular to the ab plane, 87° apart. In between, the strongest absorption falls back to 0.19 per μm, at 3.74 eV.", "Up to 11 eV, the mean ε₂, smoothed, has peaks of 1.7 at 4.4 eV, 4.4 at 7.6 eV, 4.4 at 8.9 eV and 4.8 at 10.6 eV.", "The shift exceeds the gap that it corrects, so the strength of the absorption near the edge is uncertain. Where that absorption is strong, the index is uncertain too, even at long wavelengths. In a magnet one shift for all transitions is crude, and those within an ion's own shell, which colour many such crystals, are missing. Its magnetic order, with its orbitals, has less symmetry than the given structure, and so adds to any difference between polarisations. Domains, or warmth, would average that part out.", "The remaining notes are on the crystal's structure and ground state.", "In its magnetic order, a distortion shifts atoms by up to 0.07 Å, which is averaged out in the structure that is given.", "Without a U, the gap in r²SCAN of a compound with moments on an open d shell can be several times too narrow."]}, "run_times": {"this_property": ["HSE06 single point with band energies (36 atoms, 18 k-points, bands at 6 k-points, spin-polarised): 2.1 min on 16 vCPUs (AMD EPYC).", "r²SCAN single point with independent-particle optics, 2 runs (36 atoms, 96 k-points, spin-polarised): 3.3 min (1 k-point for the optics, 75 empty bands) and 41 min (126 empty bands) on 16 vCPUs (AMD EPYC).", "Together these used 12 vCPU-hours."]}}